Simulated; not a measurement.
{"material": "amorphous SiO₂/largely crystalline HfO₂ with an oxide layer of 75% Sm and 25% P", "family": "dipole layers between amorphous silica and largely crystalline hafnia", "design": {"dopant": "Sm", "codopant": "P", "share": 25}, "added_cations_1e14_per_cm2": {"P": 1.81, "Sm": 5.44}, "method": "Learned potentials made this structure. NEP89 quenched the two films, and PET-MAD relaxed them, and then, with every mass set to 25 u, melted the middle of the stack at 5000 K, held it at 3200 K for 4.5 ps, cooled it to 1400 K in 9 ps and then to 100 K, and relaxed it. r²SCAN in our DFT code at 500 eV (PAW, Γ point, dipole correction) then relaxed it for up to 12 steps, towards 0.12 eV/Å. Atoms tagged 0 stayed where the potentials put them, and those tagged 2 moved as one body. The undoped stacks' and crystalline oxides' values were calculated beforehand in our DFT code, with the same PAW files. A threshold shift is the vacuum step of a blank, which is the same stack with a layer of HfO₂, less this stack's. The learned potential is poor for open 4f shells, so it melted Y in place of Sm, and only the DFT relaxation tells the two apart. There Sm is trivalent, with its 4f electrons held in the core, so their levels are left out of the gap. In trials with P alone, no chain of bonds joined the silica to the hafnia in 3 of 16 cells. The shift of such a cell is that of two separate faces with the oxide between them, and not of a bonded gate stack.", "check_against_measurements": "This method missed its check: for six elements, differences between mean shifts were 0.32 V off, where 0.25 was allowed and predicting no change gives 0.44. That supports a large change's direction, and not its size. The other quantities are unchecked. No measured shift was compared for P. No measured shift was compared for Sm.", "limits": "There is no silicon channel, gate metal or fixed charge, and the layer was put at the interface by hand. The potentials have no explicit long-range electrostatics. PET-MAD's energies favour large dipoles more than r²SCAN's do, so it probably exaggerates differences between layers. The slab's free faces can set its gap. The melt's height is fixed by an assumed volume for each oxide, which the added thickness mostly repeats.", "note": "This is one small glass. Its step scatters from glass to glass by 0.6 to 1.2 V, depending on the layer, so only the mean of many is a prediction. A state's shares are as our DFT code divides it among the atoms, and another division would give other shares.", "caution": "Some of these results are doubtful; see the notes after them.", "zero_of_the_shifts": "The blank only adds HfO₂ to HfO₂, which should shift nothing, yet its vacuum step lies 0.26 ± 0.05 V from that of the stack with no layer, for an unknown cause. So the zero of these shifts is unsure by about that much, and those from the blank were mostly more negative than the measured ones.", "threshold_shift_of_all_cells_V": {"mean": -0.531, "standard_error": 0.08, "cells": 126, "mean_from_the_stack_with_no_layer": -0.278}, "r2SCAN": {"vacuum_step_hafnia_less_silica_eV": 0.595, "slab_gap_eV": 3.345, "highest_filled_state_shares": {"O": 0.95, "Si": 0.0, "Hf": 0.05, "Sm": 0.0, "P": 0.0}, "lowest_empty_state_shares": {"O": 0.67, "Si": 0.3, "Hf": 0.01, "Sm": 0.02, "P": 0.0}, "threshold_shift_V": -2.452, "largest_force_left_eV_per_angstrom": 0.073, "dopants": {"P": {"effective_coordination_number": 3.97, "oxygen_bond_angstrom": 1.536, "share_of_its_oxygens_on_Si": 0.0, "share_of_its_oxygens_on_Hf": 0.38}, "Sm": {"effective_coordination_number": 5.1, "oxygen_bond_angstrom": 2.306, "share_of_its_oxygens_on_Si": 0.24, "share_of_its_oxygens_on_Hf": 0.59}}, "Si_O_Si_bridges": 47, "oxygens_on_one_Si": 3, "O_O_bonds": 0}, "structure_from_the_learned_potentials": {"cell_angstrom": [10.5, 10.5, 30.0], "elements": "O O Si O Si O O O O O Si Si O O O O O O O Si O O Si O O O O O Si O O O O Si O Si O Si O O Si O O O Si O O O Si O Si Si Si Si Si O O O O O O O O O Si Si Si Si O Si O Si Hf O O O Hf Hf O O O O O O Hf Hf O O O O O O O O O O O O O O O Hf Hf O O Hf Hf O O Hf Hf O O O Hf O O Hf Hf Hf O Hf O O O O O Hf O O Hf Hf O Hf O O O O Hf Hf O O Hf Hf Sm O P Sm O O O Sm O P O O O O Sm Sm O O O O Sm O", "tags": "0001001101111000001110110011010100000101011001001011111111001111100000001122122121212221211112212222221121111222212211221121211222112111121211121111111111111111111111", "positions_angstrom": [[3.497, 2.172, 6.424], [4.709, 10.22, 8.751], [0.591, 2.062, 8.786], [7.518, 2.596, 9.291], [2.102, 1.363, 6.434], [1.678, 7.81, 5.326], [0.8, 2.222, 10.387], [3.582, 3.635, 12.13], [9.574, 1.588, 8.442], [8.763, 0.382, 10.573], [7.009, 4.004, 9.777], [8.646, 4.333, 12.051], [5.745, 3.897, 10.767], [1.025, 2.388, 5.769], [9.637, 4.157, 6.517], [4.038, 8.484, 5.978], [7.383, 0.137, 8.393], [5.687, 0.768, 6.584], [4.842, 7.816, 10.984], [4.615, 4.713, 11.544], [0.116, 5.94, 10.179], [10.448, 8.305, 9.059], [4.791, 1.045, 9.85], [8.258, 4.667, 10.523], [1.365, 6.654, 7.707], [8.922, 6.267, 8.138], [8.397, 7.37, 10.47], [2.348, 7.772, 9.983], [2.509, 8.99, 6.084], [9.161, 8.807, 12.447], [2.26, 10.498, 5.559], [3.674, 1.236, 11.05], [4.19, 7.248, 8.355], [8.236, 1.189, 9.261], [9.948, 6.637, 5.792], [6.011, 10.142, 7.726], [7.526, 5.428, 6.097], [3.841, 7.162, 9.922], [5.747, 3.474, 6.499], [10.151, 0.813, 12.59], [4.978, 2.168, 7.039], [8.713, 5.857, 12.683], [1.76, 2.244, 12.744], [4.911, 2.234, 8.682], [9.001, 5.64, 6.646], [7.56, 0.476, 12.856], [5.216, 6.1, 6.459], [1.629, 1.094, 7.983], [0.386, 2.098, 11.977], [0.963, 3.523, 8.146], [5.3, 7.416, 12.531], [9.588, 6.936, 9.453], [6.687, 1.709, 12.22], [3.621, 1.982, 12.616], [8.331, 7.395, 12.085], [3.669, 5.556, 10.426], [5.226, 5.766, 12.563], [3.416, 1.318, 14.1], [6.573, 4.87, 8.552], [2.074, 9.091, 7.637], [7.664, 3.055, 12.416], [6.186, 1.096, 10.752], [10.126, 3.582, 12.144], [5.342, 1.992, 13.014], [8.882, 10.379, 12.117], [6.244, 4.941, 6.945], [4.938, 7.596, 6.987], [1.471, 7.997, 8.632], [6.199, 8.6, 7.259], [1.042, 6.544, 6.108], [1.518, 5.007, 5.824], [0.704, 3.779, 6.544], [9.546, 3.695, 20.549], [5.437, 3.547, 15.715], [6.296, 6.481, 22.858], [9.796, 3.958, 22.669], [4.217, 6.242, 19.168], [8.046, 5.366, 23.151], [8.042, 9.245, 24.604], [9.829, 4.768, 18.887], [6.296, 3.957, 22.667], [8.016, 10.254, 20.98], [2.796, 6.481, 22.86], [1.134, 0.038, 21.09], [4.546, 5.367, 23.15], [1.044, 0.118, 23.136], [8.049, 6.806, 24.671], [2.906, 0.108, 18.705], [9.795, 1.238, 22.85], [7.572, 2.811, 20.171], [2.3, 5.614, 19.134], [1.15, 4.369, 15.034], [6.314, 7.248, 16.001], [4.543, 9.246, 24.608], [4.546, 6.806, 24.674], [0.701, 5.24, 21.072], [6.293, 9.209, 22.655], [4.544, 3.992, 24.62], [9.796, 6.484, 22.849], [4.544, 1.55, 24.665], [9.796, 9.212, 22.653], [6.297, 7.956, 24.241], [4.133, 7.814, 15.669], [5.737, 4.568, 18.54], [2.796, 9.207, 22.654], [6.076, 5.118, 16.627], [0.469, 6.49, 19.428], [6.714, 9.241, 18.83], [3.42, 2.544, 19.098], [1.045, 5.366, 23.149], [9.796, 7.954, 24.236], [1.046, 3.992, 24.621], [1.045, 1.55, 24.667], [9.026, 7.838, 20.082], [2.796, 7.955, 24.241], [2.795, 1.233, 22.849], [8.137, 5.269, 21.106], [6.43, 4.54, 20.426], [9.796, 2.7, 24.248], [6.295, 2.699, 24.247], [4.474, 4.961, 20.94], [9.358, 0.565, 16.768], [8.044, 3.992, 24.623], [7.384, 0.545, 16.33], [2.794, 3.957, 22.665], [3.905, 7.982, 19.957], [1.095, 8.376, 19.831], [4.544, 0.117, 23.135], [1.041, 6.805, 24.671], [6.295, 1.234, 22.852], [6.914, 9.002, 16.786], [10.007, 9.68, 20.318], [8.045, 1.55, 24.669], [2.868, 9.549, 20.448], [5.147, 1.159, 18.04], [6.236, 6.623, 19.913], [2.385, 8.522, 16.249], [1.044, 9.245, 24.607], [0.466, 8.265, 16.099], [8.045, 0.12, 23.135], [9.654, 0.18, 18.662], [7.973, 4.92, 16.368], [7.146, 8.233, 20.492], [2.795, 2.699, 24.245], [5.244, 1.418, 15.616], [3.13, 1.644, 16.74], [1.634, 5.706, 14.401], [9.957, 4.647, 16.707], [0.222, 6.803, 17.445], [6.871, 7.762, 12.623], [1.642, 5.619, 12.865], [1.51, 4.724, 11.025], [2.989, 6.118, 14.908], [3.613, 1.359, 18.185], [10.17, 2.389, 16.403], [4.587, 0.121, 20.979], [4.451, 8.088, 13.658], [8.96, 8.924, 16.483], [2.342, 3.762, 20.487], [6.394, 0.892, 19.916], [0.436, 10.405, 15.651], [5.121, 9.593, 16.044], [0.57, 2.584, 20.378], [0.527, 6.782, 14.73], [1.52, 1.802, 15.23], [4.354, 6.435, 17.214]]}, "structure_after_r2SCAN": {"cell_angstrom": [10.5, 10.5, 30.0], "elements": "O O Si O Si O O O O O Si Si O O O O O O O Si O O Si O O O O O Si O O O O Si O Si O Si O O Si O O O Si O O O Si O Si Si Si Si Si O O O O O O O O O Si Si Si Si O Si O Si Hf O O O Hf Hf O O O O O O Hf Hf O O O O O O O O O O O O O O O Hf Hf O O Hf Hf O O Hf Hf O O O Hf O O Hf Hf Hf O Hf O O O O O Hf O O Hf Hf O Hf O O O O Hf Hf O O Hf Hf Sm O P Sm O O O Sm O P O O O O Sm Sm O O O O Sm O", "tags": "0001001101111000001110110011010100000101011001001011111111001111100000001122122121212221211112212222221121111222212211221121211222112111121211121111111111111111111111", "positions_angstrom": [[3.497, 2.172, 6.424], [4.709, 10.22, 8.751], [0.591, 2.062, 8.786], [7.513, 2.595, 9.301], [2.102, 1.363, 6.434], [1.678, 7.81, 5.326], [0.754, 2.193, 10.373], [3.651, 3.743, 12.193], [9.574, 1.588, 8.442], [8.769, 0.402, 10.577], [7.012, 4.009, 9.782], [8.603, 4.359, 12.06], [5.748, 3.928, 10.768], [1.025, 2.388, 5.769], [9.637, 4.157, 6.517], [4.038, 8.484, 5.978], [7.383, 0.137, 8.393], [5.687, 0.768, 6.584], [4.877, 7.906, 10.942], [4.677, 4.799, 11.569], [0.111, 5.936, 10.151], [10.448, 8.305, 9.059], [4.786, 1.058, 9.855], [8.256, 4.678, 10.52], [1.365, 6.654, 7.707], [8.922, 6.267, 8.138], [8.397, 7.386, 10.469], [2.36, 7.8, 9.974], [2.509, 8.99, 6.084], [9.202, 8.835, 12.432], [2.26, 10.498, 5.559], [3.656, 1.333, 11.019], [4.19, 7.248, 8.355], [8.236, 1.189, 9.261], [9.948, 6.637, 5.792], [6.011, 10.142, 7.726], [7.526, 5.428, 6.097], [3.861, 7.21, 9.93], [5.747, 3.474, 6.499], [10.181, 0.832, 12.594], [4.978, 2.168, 7.039], [8.663, 5.886, 12.682], [1.751, 2.458, 12.622], [4.911, 2.234, 8.682], [9.001, 5.64, 6.646], [7.574, 0.503, 12.857], [5.216, 6.1, 6.459], [1.629, 1.094, 7.983], [0.356, 2.134, 11.961], [0.963, 3.523, 8.146], [5.321, 7.536, 12.507], [9.588, 6.937, 9.458], [6.673, 1.714, 12.228], [3.608, 2.076, 12.599], [8.335, 7.437, 12.086], [3.734, 5.618, 10.441], [5.292, 5.882, 12.547], [3.318, 1.439, 14.059], [6.573, 4.87, 8.552], [2.074, 9.091, 7.637], [7.619, 3.08, 12.415], [6.174, 1.089, 10.759], [10.063, 3.586, 12.145], [5.322, 2.009, 13.001], [8.898, 10.404, 12.126], [6.244, 4.941, 6.945], [4.938, 7.596, 6.987], [1.471, 7.997, 8.632], [6.199, 8.6, 7.259], [1.042, 6.544, 6.108], [1.518, 5.007, 5.824], [0.704, 3.779, 6.544], [9.313, 4.117, 20.544], [5.224, 3.941, 15.618], [6.063, 6.843, 22.856], [9.563, 4.32, 22.667], [3.984, 6.604, 19.148], [7.813, 5.728, 23.149], [7.809, 9.607, 24.602], [9.554, 5.228, 18.884], [6.063, 4.318, 22.665], [7.815, 10.555, 20.97], [2.562, 6.842, 22.858], [0.912, 0.435, 21.076], [4.312, 5.728, 23.148], [0.811, 0.48, 23.134], [7.816, 7.168, 24.669], [2.691, 0.398, 18.671], [9.562, 1.599, 22.848], [7.374, 3.227, 20.187], [2.076, 5.936, 19.078], [1.097, 4.568, 14.983], [6.176, 7.522, 15.964], [4.31, 9.608, 24.606], [4.313, 7.167, 24.672], [0.466, 5.593, 21.059], [6.06, 9.571, 22.653], [4.311, 4.354, 24.618], [9.563, 6.845, 22.847], [4.31, 1.912, 24.663], [9.563, 9.574, 22.651], [6.063, 8.317, 24.239], [4.004, 8.104, 15.6], [5.508, 4.882, 18.521], [2.562, 9.568, 22.652], [5.872, 5.448, 16.621], [0.256, 6.863, 19.446], [6.567, 9.508, 18.796], [3.468, 2.737, 19.214], [0.811, 5.728, 23.147], [9.563, 8.316, 24.234], [0.813, 4.354, 24.619], [0.812, 1.911, 24.665], [8.862, 8.152, 20.053], [2.562, 8.317, 24.239], [2.562, 1.595, 22.847], [7.891, 5.697, 21.102], [6.198, 4.934, 20.42], [9.562, 3.061, 24.246], [6.062, 3.061, 24.245], [4.252, 5.364, 20.928], [9.193, 0.852, 16.75], [7.811, 4.354, 24.621], [7.231, 0.84, 16.31], [2.561, 4.318, 22.663], [3.661, 8.324, 19.948], [0.895, 8.727, 19.902], [4.311, 0.479, 23.133], [0.808, 7.167, 24.669], [6.062, 1.595, 22.85], [6.761, 9.28, 16.762], [9.806, 10.021, 20.335], [7.812, 1.912, 24.667], [2.637, 9.887, 20.475], [4.99, 1.3, 17.97], [6.011, 6.976, 19.831], [2.222, 8.811, 16.043], [0.811, 9.607, 24.605], [0.299, 8.561, 16.023], [7.812, 0.482, 23.133], [9.454, 0.444, 18.632], [7.766, 5.196, 16.324], [6.989, 8.521, 20.466], [2.562, 3.061, 24.243], [5.156, 1.729, 15.61], [2.987, 2.042, 16.801], [1.519, 5.931, 14.379], [9.804, 5.006, 16.681], [0.077, 7.248, 17.458], [6.892, 7.881, 12.598], [1.504, 5.841, 12.838], [1.56, 4.705, 11.077], [2.871, 6.382, 14.841], [3.488, 1.61, 18.204], [9.963, 2.681, 16.378], [4.324, 0.468, 20.999], [4.431, 8.242, 13.572], [8.774, 9.213, 16.344], [2.143, 4.036, 20.45], [6.18, 1.259, 19.953], [0.28, 10.692, 15.662], [4.991, 9.845, 15.955], [0.26, 2.953, 20.181], [0.366, 6.938, 14.755], [1.398, 2.115, 15.244], [4.176, 6.815, 17.19]]}, "notes_on_the_results": {"known_limit": "Where our DFT code holds a lanthanide's 4f shell in the core, it uses pslibrary's PAW files with an added f projector. That projector was set by agreement with VASP, so a repeat in VASP isn't wholly independent. "}, "run_times": ["melt and quench of 2 cells with the learned potential PET-MAD, 64 runs (166 atoms): 2,978 to 6,451 s each on 4 vCPUs (AMD EPYC, Intel Xeon).", "r²SCAN relaxation in our DFT code, 128 runs (166 atoms): 169 to 1,270 s each on 16 vCPUs (AMD EPYC, Intel Xeon).", "HSE06 single point in our DFT code, 3 runs (166 atoms): 434 to 578 s each on 16 vCPUs (AMD EPYC)."]}